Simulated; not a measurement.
{"material": "amorphous Si₇₈Al₂₂ oxynitride with 70% N", "family": "silicate glasses and oxynitrides", "design": {"base": "Si", "second": "Al", "second_percent": 22, "third": null, "third_percent": 0, "fourth": null, "fourth_percent": 0, "nitrogen": 70}, "nominal_atomic_percent": {"Al": 9.17, "N": 40.83, "O": 17.5, "Si": 32.5}, "method": "One cell of this glass, which learned potentials quenched from the melt and DFT then relaxed. One cell's values scatter about the glass's. Springs kept the hot anions from pairing. So fast a quench leaves more disorder than a real glass has, and the composition may really crystallise or unmix. VASP then calculated the cells in r²SCAN+rVV10 at one k-point, without spin. A cell counts as relaxed if no force is over 0.15 eV/Å. A learned potential proposes how the ions follow a strain or a field, and directions in which it slides are pinned. That can leave one cell's modulus a fifth too high. The moduli are Voigt's averages, an upper bound. Neighbours are counted within 1.32 times the cation's usual distance to its three nearest anions, and their means are over the cations. The mean bond length averages each kind of bond's median. The formation energy is from the elements' crystals and molecules, whose runs had their own cutoff and k-meshes, with no correction. The electrons' responses are plain r²SCAN's. The spectrum is of independent electrons on a finer mesh, with the empty bands raised by HSE06's shift. Tauc's line is fitted where α is 30,000 to 200,000 per cm, and no gap is given where it ends well below the cells' lowest transitions. The index is at 633 nm, from ε∞ in a finite field, with that spectrum's dispersion.", "check_against_measurements": {"summary": "Against measurements on dense films and bulk glasses of oxides and oxynitrides, this method's mean error, and its root-mean-square error in a change, were: density 1% low and 5% (45 cases); Young's modulus 18% low and 21% (29 cases); index 1% high and 3% (34 cases); dielectric constant κ 3% low and 37% (76 cases); Tauc gap 13% low and 23% (31 cases, and 1 with no value). Over amorphous materials of all sorts, they were 1% high and 2% for 50 bond lengths, and 1% high and 13% for 53 coordination numbers. No formation energy or thermal conductivity was compared.", "properties": {"density": {"bar": "met", "least_change_taken_as_resolved": "12%"}, "Young's modulus": {"bar": "missed, with an error in a change of 21% (23% among films), against a bar of 11% and 64% for predicting no change", "least_change_taken_as_resolved": "26%"}, "refractive index": {"bar": "missed, with an error in a change of 4.1% among films, against a bar of 3.5% and 19% for predicting no change", "least_change_taken_as_resolved": "7%"}, "dielectric constant κ": {"bar": "missed, with an error in a change of 37% (45% among films), against a bar of 15% and 90% for predicting no change", "least_change_taken_as_resolved": "45%"}, "Tauc gap": {"bar": "missed, with an error in a change of 23%, against a bar of 9% and 39% for predicting no change", "least_change_taken_as_resolved": "26%"}, "mean bond length": {"bar": "missed, with an error in a change of 2.7% among films, against a bar of 2% and 22% for predicting no change", "least_change_taken_as_resolved": "4%"}, "mean coordination number": {"bar": "missed, with an error in a change of 13% (15% among films), against a bar of 10% and 69% for predicting no change", "least_change_taken_as_resolved": "17%"}}}, "atoms_in_the_cell": {"Al": 9, "N": 41, "O": 16, "Si": 32}, "density_g_per_cm3": 2.926, "youngs_modulus_gpa": 203.944, "mean_coordination": 4.0, "mean_bond_length_angstrom": 1.75, "formation_energy_ev_per_atom": -1.592, "static_dielectric_constant": 7.685, "refractive_index": 1.902, "tauc_gap_ev": 4.775, "bulk_modulus_gpa": 135.95, "shear_modulus_gpa": 81.579, "electronic_dielectric_constant": 3.527, "hse06_gap_between_levels_at_gamma_ev": 4.062, "failures": [], "structure_from_the_learned_potential": {"cubic_cell_side_angstrom": 10.392, "positions_angstrom": {"Al": [[4.417, 5.181, 2.152], [9.329, 2.886, 7.001], [9.99, 3.181, 10.215], [7.009, 2.935, 1.269], [2.888, 6.863, 3.866], [5.61, 8.641, 0.168], [1.684, 3.21, 8.005], [5.491, 0.295, 2.625], [5.347, 0.209, 7.466]], "N": [[1.798, 6.746, 5.213], [1.066, 10.185, 5.023], [6.956, 5.671, 5.168], [7.945, 1.629, 6.969], [5.257, 10.272, 0.918], [9.607, 7.228, 1.614], [0.138, 2.597, 5.572], [2.906, 6.775, 7.895], [3.554, 1.371, 9.655], [4.553, 4.989, 6.426], [9.65, 7.988, 4.265], [3.801, 10.179, 4.94], [8.124, 3.233, 10.293], [1.604, 3.641, 3.225], [5.043, 1.831, 6.609], [1.921, 1.495, 7.378], [5.691, 9.097, 3.529], [10.37, 6.912, 6.795], [2.604, 6.005, 2.15], [7.761, 6.745, 7.732], [4.636, 1.921, 3.536], [2.615, 8.479, 2.996], [7.062, 1.589, 2.644], [9.888, 8.097, 9.313], [5.579, 2.784, 10.296], [6.134, 4.214, 2.61], [8.672, 0.209, 4.67], [2.648, 2.153, 4.94], [9.14, 9.311, 6.751], [0.391, 4.564, 0.881], [6.842, 3.948, 7.633], [4.7, 7.4, 1.335], [6.367, 9.851, 6.176], [3.793, 9.657, 7.842], [4.779, 7.711, 6.016], [7.244, 7.926, 10.222], [2.161, 0.836, 2.598], [3.159, 3.989, 8.913], [7.204, 6.997, 2.812], [4.705, 6.323, 3.761], [3.335, 3.624, 1.378]], "O": [[1.42, 9.904, 8.979], [1.814, 4.745, 6.995], [8.726, 5.775, 10.297], [10.231, 5.24, 4.418], [10.364, 3.179, 8.474], [2.113, 7.971, 0.191], [6.173, 0.379, 8.963], [0.73, 1.935, 0.378], [6.188, 5.352, 9.648], [8.61, 4.786, 2.599], [0.435, 9.762, 0.99], [8.289, 9.492, 2.338], [9.04, 4.532, 6.514], [6.776, 3.023, 5.01], [9.795, 1.275, 2.452], [5.231, 7.705, 8.834]], "Si": [[0.734, 0.861, 1.565], [6.568, 2.592, 6.604], [5.2, 1.002, 10.071], [2.923, 7.626, 1.536], [4.075, 8.006, 7.605], [9.472, 5.502, 1.352], [3.474, 5.083, 7.643], [7.279, 5.399, 3.424], [7.923, 0.085, 6.23], [1.828, 4.524, 1.747], [7.658, 5.274, 6.738], [1.608, 6.434, 6.864], [9.885, 9.485, 5.164], [2.399, 9.928, 3.848], [0.104, 6.741, 5.051], [8.469, 0.579, 3.053], [6.118, 2.762, 3.59], [3.785, 3.038, 10.152], [6.805, 3.828, 9.338], [5.218, 9.16, 5.161], [1.377, 1.382, 5.774], [9.249, 7.848, 7.675], [4.121, 1.443, 5.257], [5.59, 7.577, 2.838], [2.796, 2.329, 3.203], [8.823, 7.428, 0.069], [2.664, 0.405, 8.463], [5.243, 6.114, 5.445], [8.671, 7.974, 2.82], [0.849, 8.899, 10.064], [0.55, 3.804, 4.518], [6.666, 6.819, 9.059]]}}, "structure_relaxed_by_dft": {"cubic_cell_side_angstrom": 10.382, "positions_angstrom": {"Al": [[4.412, 5.184, 2.143], [9.322, 2.89, 7.002], [9.985, 3.169, 10.203], [7.009, 2.939, 1.271], [2.883, 6.853, 3.858], [5.595, 8.613, 0.166], [1.684, 3.213, 8.009], [5.492, 0.294, 2.613], [5.344, 0.221, 7.455]], "N": [[1.795, 6.717, 5.2], [1.066, 10.18, 5.017], [6.95, 5.66, 5.166], [7.937, 1.637, 6.963], [5.249, 10.251, 0.906], [9.595, 7.211, 1.616], [0.126, 2.589, 5.568], [2.899, 6.778, 7.888], [3.558, 1.369, 9.634], [4.55, 4.983, 6.434], [9.638, 7.984, 4.265], [3.788, 10.165, 4.952], [8.124, 3.216, 10.282], [1.585, 3.631, 3.22], [5.037, 1.834, 6.595], [1.926, 1.501, 7.374], [5.668, 9.09, 3.526], [10.362, 6.916, 6.79], [2.595, 5.999, 2.145], [7.758, 6.744, 7.724], [4.63, 1.907, 3.52], [2.604, 8.469, 2.992], [7.057, 1.579, 2.637], [9.873, 8.097, 9.304], [5.574, 2.781, 10.291], [6.121, 4.206, 2.608], [8.663, 0.216, 4.664], [2.639, 2.155, 4.923], [9.129, 9.311, 6.745], [0.393, 4.557, 0.866], [6.836, 3.95, 7.625], [4.691, 7.388, 1.337], [6.363, 9.845, 6.165], [3.801, 9.651, 7.844], [4.783, 7.703, 6.021], [7.235, 7.915, 10.216], [2.159, 0.834, 2.583], [3.16, 3.989, 8.921], [7.195, 6.987, 2.827], [4.696, 6.31, 3.767], [3.323, 3.602, 1.391]], "O": [[1.417, 9.89, 8.955], [1.82, 4.738, 7.002], [8.723, 5.77, 10.269], [10.202, 5.242, 4.401], [10.356, 3.178, 8.466], [2.107, 7.963, 0.184], [6.183, 0.405, 8.938], [0.753, 1.938, 0.37], [6.18, 5.343, 9.645], [8.592, 4.766, 2.58], [0.431, 9.753, 0.983], [8.284, 9.478, 2.33], [9.039, 4.535, 6.518], [6.776, 3.013, 4.995], [9.788, 1.277, 2.442], [5.224, 7.686, 8.833]], "Si": [[0.743, 0.86, 1.56], [6.559, 2.596, 6.594], [5.204, 0.997, 10.057], [2.915, 7.62, 1.533], [4.076, 8.0, 7.601], [9.464, 5.489, 1.34], [3.469, 5.084, 7.653], [7.271, 5.385, 3.427], [7.917, 0.094, 6.226], [1.818, 4.514, 1.75], [7.655, 5.277, 6.732], [1.603, 6.426, 6.855], [9.876, 9.479, 5.16], [2.398, 9.921, 3.843], [0.101, 6.734, 5.045], [8.461, 0.576, 3.044], [6.11, 2.751, 3.581], [3.778, 3.03, 10.154], [6.808, 3.82, 9.331], [5.206, 9.151, 5.158], [1.374, 1.39, 5.771], [9.236, 7.848, 7.668], [4.11, 1.443, 5.248], [5.582, 7.566, 2.843], [2.793, 2.334, 3.187], [8.815, 7.424, 0.072], [2.662, 0.406, 8.454], [5.239, 6.108, 5.449], [8.66, 7.961, 2.822], [0.841, 8.891, 10.045], [0.522, 3.796, 4.504], [6.667, 6.807, 9.053]]}}, "run_times": ["melt and quench on the learned potential PET-MAD-S 1.6, 3 runs (101 atoms): 3,283 to 3,354 s each on 4 vCPUs (Intel Xeon).", "r²SCAN+rVV10 relaxation in VASP, 6 runs (98 to 103 atoms): 198 to 325 s each on 16 vCPUs (AMD EPYC, Intel Xeon).", "r²SCAN response to a field in VASP, 4 runs (98 to 103 atoms): 687 to 1,280 s each on 16 vCPUs (AMD EPYC).", "r²SCAN+rVV10 force constants in VASP, 4 runs (98 to 103 atoms): 409 to 891 s each on 16 vCPUs (AMD EPYC, Intel Xeon).", "r²SCAN+rVV10 elastic constants in VASP, 6 runs (98 to 103 atoms): 616 to 772 s each on 16 vCPUs (AMD EPYC).", "HSE06 levels in VASP, 4 runs (98 to 103 atoms): 83 to 149 s each on 16 vCPUs (AMD EPYC, Intel Xeon).", "r²SCAN optical spectrum in VASP, 4 runs (98 to 103 atoms): 250 to 396 s each on 16 vCPUs (AMD EPYC, Intel Xeon).", "melt and quench on the learned potential PET-MAD-S 1.6 (with VASP's single points, to correct its pressure), 3 runs (98 to 103 atoms): 7,063 to 8,210 s each on 4 vCPUs (AMD EPYC)."]}